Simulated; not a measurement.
{"property": "core-level binding energies and their shifts (XPS)", "surface": "Si(100)-(2×1), with one Cl on each dimer atom", "species": "C2H2 (acetylene), after a reaction on the surface. It has become C2H2Cl (with Cl from the slab, bonded to the surface's Si). Within the slab 1 Si–Cl bond opened.", "structure_from": "r²SCAN+rVV10 in our DFT code relaxed it, after a search with a learned potential. That search was for the whole adsorbate and met this product on the way, so other products may lie lower, and the barrier to it wasn't calculated. In that functional it lies at -0.92 eV from the clean slab and the free adsorbate.", "series": ["Core levels of the products of the adsorption of the C2 hydrocarbons on Si(100)-(2×1), with one Cl on each dimer atom, changing the order of the C–C bond", "Core levels of the products of the adsorption of C2H2 on Si(100), changing how the surface is ended"], "slab": "The slab was cut from the bulk crystal, with 7 atomic layers and an H-capped back. The lowest 2 layers and their H are held. Here its cell has 56 Si, 18 H, 8 Cl and 2 C in all, on 1.18 nm², which makes 0.85 of the added species per nm².", "definition": "A binding energy is the energy that takes one electron out of that atom's core shell, with the other electrons relaxed and the nuclei held, as in the main line of an X-ray photoelectron spectrum (XPS). It counts from the clean face's vacuum level, with the substrate's own lines held where they are on the clean face, as spectra are aligned in practice. A measured spectrum counts from the sample's Fermi level, and so lies several eV lower, so it's the distances between the lines here, the substrate's included, that compare with one. A shift is this line less the other, so that a positive one is a higher binding energy. Its initial-state part is the change in the depth of the shell's Kohn–Sham level without a hole, and its final-state part is the rest, which is negative where the hole is better screened. Satellites, multiplets and vibrations are left out.", "method": "Plane-wave PAW DFT in VASP 6.6.1, in r²SCAN, HSE06 and PBEsol, all on that one structure, with a cutoff of 450 eV, real-space projectors, Gaussian smearing of 0.05 eV, a shifted 2×2 mesh, and the Coulomb kernel cut off across the vacuum. The PAW files are Si_GW, H, Cl_GW and C. Each energy is the difference of two self-consistent total energies, with and without the hole (ΔSCF). The hole is spherical and has no spin, and the rest of the core is frozen. The runs have no spin. The electron leaves the slab. Our own classical correction turns the thin slab, with a hole in every cell, into a thick solid with one hole. It treats the hole as a charge in a layered dielectric (after Komsa and Pasquarello, Phys. Rev. Lett. 110, 095505, 2013), whose permittivity is the slab's own answer to a field in r²SCAN. With a hole the bands' fillings are held, with few or no empty bands, so VASP's warnings of too few bands and of their order are expected. The energy is minimised until a step gains under 3 meV, or for at most 16 steps (twice, if those still gain over 30), in PBEsol from the ground state's orbitals, and then in each other functional from the last one's. That aims at the state which grows out of the ground state, though where the hole pulls an empty level down, electrons can drift into it. HSE06 took one point of that mesh, plus r²SCAN's change from there to the whole mesh. Charges are Bader's, from critic2, and count the hole's own. They're only a rough guide to a shift, since a hole makes its atom's basin swell, and the border between two atoms of one element moves easily. So a species' gain of Bader electrons overstates what the hole draws from the slab, most of all where its atom is bonded to the surface. A bond here is a distance within about 0.4 Å of the sum of two covalent radii.", "scale": "The calculation gives only differences, so each functional is made to match one measured line of each element, which no shift depends on: C 1s at 290.84 eV in CH4 gas (as given by Wang and Chong, 2025); Si 2p3/2 at 107.1 eV in SiH4 gas (our estimate from the 107.3 eV that Ozaki et al., 2016 give for Si 2p, which we take for the doublet's centre); Cl 2p3/2 at 207.39 eV in HCl gas (as given by Beach, 1985).", "known_errors": "Our lab check was on bare and ended faces of Si, Ge, diamond and SiC, small organic molecules on Si and Ge, and bare III–V faces. r²SCAN missed 31 measured shifts between two lines of one element in one sample by 0.12 eV on average, or 25% of their mean size (HSE06 by 0.12 eV and PBEsol by 0.14 eV), and by 0.6 at most, and had the right sign in 24 of the 25 of 0.2 eV or more. It missed 6 distances between lines of unlike elements by 0.17 eV on average, or 0.06% (HSE06 by 0.16 eV and PBEsol by 0.24 eV), and by 0.3 at most. In a change of those from one species or surface to another it missed by 0.23 eV, or 25% of the changes' mean size. That met our own marks. On the molecules by which we chose the PAW files, r²SCAN's shifts differed on average from those of all-electron PySCF, whose whole core relaxes, by 0.05 eV for C (1%; 10 molecules; 0.03 eV in the final-state part alone), 0.18 eV for Si (7%; 6 molecules; 0.11 eV in the final-state part alone) and 0.09 eV for Cl (3%; 7 molecules; 0.03 eV in the final-state part alone). In tests on a few insulators and semiconductors, a line moved by 0.03 eV on average and 0.16 at most with the holes twice as far apart, at the same coverage (21 holes, in PBEsol); by 0.03 eV on average and 0.10 at most with a thicker slab (9 holes, in PBEsol); by 0.01 eV on average and 0.08 at most with a finer k-mesh (15 holes, in PBEsol); by 0.03 eV on average and 0.13 at most with a cutoff of 600 eV and exact projectors (9 holes, in r²SCAN). No shift of a surface species from a free molecule was checked against measurements, and such a one also has the error of the face's vacuum level. The lines are for this coverage, and include the field of the species in the other cells. In three PBEsol tests outside metals, a quarter of the coverage moved a line by 0.14 to 0.37 eV, or 14 to 27% of the species' change to the vacuum level. A line also depends on its structure: bonds 0.02 Å shorter moved one molecule's Hf 4f by 0.22 eV.", "substrate": {"about": "Its own lines are of a hole on one atom near the clean slab's middle, which is only 6 Å under its outermost atoms, moved by their initial-state shifts to the mean of that element's atoms there.", "binding_energy_eV": {"Si 2p3/2": {"r²SCAN": 104.93, "HSE06": 105.07, "PBEsol": 105.01}}, "standard_deviation_of_those_atoms'_levels_in_r²SCAN_eV": {"Si": 0.14}, "electronic_permittivity_in_the_slab's_middle_in_r²SCAN": 11.4, "change_of_the_vacuum_level_from_the_clean_face's_in_r²SCAN_eV": -0.05}, "lines": [{"line": "C 1s", "atom": "C1", "which_is": "C in C2H2, bonded to H and C, and to Si of the surface", "atoms_like_it_with_itself": 1, "bond_lengths_ang": {"H": [1.09], "C": [1.33], "surface Si": [1.85]}, "height_over_the_clean_face's_outermost_heavy_atom_ang": -0.1, "binding_energy_eV": {"r²SCAN": 289.15, "HSE06": 289.24, "PBEsol": 289.19}, "shifts": [{"from": "free C2H2's C bonded to H and C", "eV": {"r²SCAN": -2.21, "HSE06": -2.16, "PBEsol": -2.27}, "initial-state_part_in_r²SCAN_eV": 0.79, "final-state_part_in_r²SCAN_eV": -3.0}], "in_r²SCAN": {"bader_charge_without_and_with_the_hole_e": [-0.66, -1.5], "species'_gain_of_bader_electrons_with_the_hole": 0.53, "correction_for_the_hole's_images_already_included_eV": 2.82}}, {"line": "C 1s", "atom": "C2", "which_is": "C in C2H2, bonded to H and C, and to Cl of the surface", "atoms_like_it_with_itself": 1, "bond_lengths_ang": {"H": [1.08], "C": [1.33], "surface Cl": [1.72]}, "height_over_the_clean_face's_outermost_heavy_atom_ang": 0.4, "doubt": "Its energy was slow to settle, probably as electrons drifted into a level that the hole pulls down. So every functional's value may include some or all of that transfer, and a measured line may be split, or lie higher. ", "binding_energy_eV": {"r²SCAN": 290.78, "HSE06": 290.88, "PBEsol": 290.72}, "shifts": [{"from": "free C2H2's C bonded to H and C", "eV": {"r²SCAN": -0.58, "HSE06": -0.52, "PBEsol": -0.74}, "initial-state_part_in_r²SCAN_eV": 2.44, "final-state_part_in_r²SCAN_eV": -3.02}], "in_r²SCAN": {"bader_charge_without_and_with_the_hole_e": [0.08, -0.96], "species'_gain_of_bader_electrons_with_the_hole": 0.83, "correction_for_the_hole's_images_already_included_eV": 2.78}}, {"line": "Si 2p3/2", "atom": "Si3", "which_is": "surface Si bonded to 3 Si, and to C of the species", "atoms_like_it_with_itself": 1, "bond_lengths_ang": {"Si": [2.36, 2.36, 2.42], "species C": [1.85]}, "height_over_the_clean_face's_outermost_heavy_atom_ang": -1.9, "binding_energy_eV": {"r²SCAN": 105.12, "HSE06": 105.26, "PBEsol": 105.17}, "shifts": [{"from": "the substrate's own line", "eV": {"r²SCAN": 0.2, "HSE06": 0.19, "PBEsol": 0.16}, "initial-state_part_in_r²SCAN_eV": -0.03, "final-state_part_in_r²SCAN_eV": 0.23}], "in_r²SCAN": {"bader_charge_without_and_with_the_hole_e": [0.94, -0.53], "correction_for_the_hole's_images_already_included_eV": 2.53}}, {"line": "Cl 2p3/2", "atom": "Cl4", "which_is": "surface Cl bonded to C of the species", "atoms_like_it_with_itself": 1, "bond_lengths_ang": {"species C": [1.72]}, "height_over_the_clean_face's_outermost_heavy_atom_ang": 2.0, "binding_energy_eV": {"r²SCAN": 205.18, "HSE06": 205.22, "PBEsol": 205.16}, "in_r²SCAN": {"bader_charge_without_and_with_the_hole_e": [-0.22, 0.27], "correction_for_the_hole's_images_already_included_eV": 3.04}}], "agreement_of_the_functionals": {"shifts_whose_sign_they_agree_on": 3, "shifts_whose_sign_they_disagree_on": 0, "their_mean_span": "0.12 eV, or 12% of the shifts' mean size"}, "clean_face's_top_atoms'_binding_energies_in_r²SCAN_eV": ["Cl bonded to Si, 0.0 Å deep: 204.56", "Si bonded to Cl and 3 Si, 1.9 Å deep: 105.80", "Si bonded to 4 Si, 3.2 Å deep: 104.85"], "structure": {"about": "In Å, with z along the outward normal. The atoms with lines are numbered, and the rest of the species and the slab's nearest atoms follow.", "cell_ang": [[10.872, 0.0, 0.0], [0.0, 10.872, 0.0], [0.0, 0.0, 23.0]], "atoms": ["C1 0.00 0.00 0.00", "C2 0.07 -1.24 0.49", "Si3 -0.39 0.35 -1.77", "Cl4 0.36 -1.59 2.15", "H -0.06 -2.14 -0.10", "H 0.14 0.84 0.67", "Si -1.32 -1.44 -3.00", "Si 1.38 1.27 -3.04", "Si -2.10 2.06 -1.84", "Cl -2.78 -2.92 0.13", "Cl 2.91 -2.93 0.12", "Cl 2.78 2.56 0.11", "Cl -2.61 2.58 0.09", "Cl 0.10 -5.55 0.09", "Si -3.14 -2.37 -1.83", "Si -2.61 -0.16 -4.51", "Si 0.10 2.57 -4.53"]}, "run_times": ["the ground state of a slab in VASP, in PBEsol and then r²SCAN, with its answer to a field (84 atoms): 757 s on 16 vCPUs (AMD EPYC).", "the ground state of a slab in VASP, in PBEsol and then r²SCAN and then HSE06 (84 atoms): 656 s on 16 vCPUs (AMD EPYC).", "a core hole of a slab in VASP, in PBEsol and then r²SCAN, 4 runs (84 atoms): 192 to 346 s each on 16 vCPUs (AMD EPYC, Intel Xeon).", "a core hole of a slab in VASP, in PBEsol and then r²SCAN and then HSE06, 4 runs (84 atoms): 356 to 478 s each on 16 vCPUs (AMD EPYC)."]}